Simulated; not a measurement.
{"formula": "La5YSe6", "space_group": "C2/m", "property": "Bader charges", "method": {"name": "r²SCAN+rVV10, with Bader's analysis of the density", "program": "our DFT code", "known_error": "In our tests on over 100 crystals, our DFT code's and VASP's mean charges of an element differed by 0.01 e in the median, and by about 0.3 e at most, in perchlorates, where our DFT code's match a calculation with all the electrons."}, "notes": ["A Bader charge is not an oxidation state: in a salt it's usually smaller, and in an alloy it also counts how the atoms share the space.", "Our own script averages the atoms' charges, and gives any maximum of the density on a bond between two like atoms of a non-metal or metalloid to those atoms.", "Electrons between the atoms, as in an electride, count as an atom's unless the density has a maximum there."], "structure": {"cell": {"a": 7.381, "b": 12.789, "c": 7.373, "beta": 109.56}, "sites": [["La", "2a", 0, 0, 0], ["La", "4g", 0, 0.3287, 0], ["La", "4h", 0, 0.1661, 0.5], ["Y", "2d", 0, 0.5, 0.5], ["Se", "4i", 0.2606, 0, 0.7463], ["Se", "8j", 0.2411, 0.3389, 0.7413]], "relaxed_in": "r²SCAN+rVV10", "starting_structure": "a calculated one from the Alexandria database"}, "values": {"mean_charges_e": {"La": 1.51, "Y": 1.77, "Se": -1.56}, "mean_basin_volumes_Å3": {"La": 23.4, "Y": 16.5, "Se": 32.4}}, "ground_state": {"method": "r²SCAN+rVV10", "program": "our DFT code", "energy_above_hull_meV_per_atom": 6, "magnetic_order": "none"}, "run_times": {"this_property": ["Our DFT code, r²SCAN+rVV10 single point with Bader charges (12 atoms, 288 k-points): 17 s on 16 vCPUs (AMD EPYC)."]}}